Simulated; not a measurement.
{"formula": "La6AuN", "space_group": "R-3", "property": "Bader charges", "method": {"name": "r²SCAN, with Bader's analysis of the density", "program": "our DFT code", "known_error": "In our tests on over 100 crystals, our DFT code's and VASP's mean charges of an element differed by 0.01 e in the median, and by about 0.3 e at most, in perchlorates, where our DFT code's match a calculation with all the electrons."}, "notes": ["A Bader charge is not an oxidation state: in a salt it's usually smaller, and in an alloy it also counts how the atoms share the space.", "Our own script averages the atoms' charges, and gives any maximum of the density on a bond between two like atoms of a non-metal or metalloid to those atoms.", "Electrons between the atoms, as in an electride, count as an atom's unless the density has a maximum there.", "The values leave out spin–orbit coupling."], "caution": "The crystal's structure or ground state is in some doubt; see the notes after the results.", "values": {"mean_charges_e": {"La": 0.63, "Au": -1.89, "N": -1.89}, "mean_basin_volumes_Å3": {"La": 34.9, "Au": 37.6, "N": 15.4}}, "structure": {"cell": {"a": 6.827, "c": 19.518}, "sites": [["La", "18f", 0.016, 0.366, 0.0925], ["Au", "3a", 0, 0, 0], ["N", "3b", 0, 0, 0.5]], "relaxed_in": "r²SCAN", "starting_structure": "a calculated one from the Alexandria database"}, "ground_state": {"method": "r²SCAN", "program": "our DFT code", "energy_above_hull_meV_per_atom": 90, "magnetic_order": "ferromagnetic"}, "notes_on_the_results": {"notes": ["The remaining notes are on the crystal's structure and ground state.", "DFT often gives a metal weak moments that the real one lacks, so this one's may not be real."]}, "run_times": {"this_property": ["Our DFT code, r²SCAN single point with Bader charges, 2 runs (8 atoms, 432 k-points, spin-polarised): 38 to 54 s each on 16 vCPUs."]}}